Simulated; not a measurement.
{"film": "amorphous In–Ga–Zn oxide (In:Ga:Zn = 1:3:6)", "defect": "one added H", "method": "Plane-wave PAW DFT in VASP 6.6.1, with the potentials In_d, Ga_d_GW, Zn, O and H, at 450 eV, in a periodic amorphous cell of about 72 metal atoms, made self-consistent at the one k-point (¼, ¼, ¼). Each run begins with a rough one in PBEsol, which in a charged cell gives a BRMIX warning, as it starts from neutral atoms. Every run is a single point at a structure that r²SCAN relaxed in our DFT code, in a cell that a learned potential had quenched. A defect's structure is a minimum from a search about one site. It needn't be the lowest there, nor its charge the stable one. The cell has one defect for about 100 O, and a uniform background cancels any charge. Its O are matched to the perfect film's by the least movement, which also names any vacant site, and a distance from the defect is from the nearest of that site and its H. r²SCAN and LAK are meta-GGAs, and HSE06 is a screened hybrid. A shift is a core electron's binding energy, as XPS sees it, less its element's mean in the perfect cell. An initial-state shift has no hole, and is that of the depth of r²SCAN's 1s level, for the metals too. A shift with the hole comes from the cost in total energy of taking an electron from one atom's O 1s, In 3d, Ga 2p or Zn 2p shell and out of the cell, while the valence electrons relax, without spin, and the atoms and the other core electrons are held. That cost less the 1s level's depth is set against its mean over eight O, or two atoms of that metal, drawn at random from the perfect cell, and the difference is added to the initial-state shift. A defect's cell is aligned with the perfect one on the levels of the half of the atoms that lie furthest from the defect. The atoms described are any hydroxyl's O, the nearest metal to any H on metal and, where electrons are trapped, the nearby metal or pair of metals whose spheres gain most s electrons in r²SCAN. Beside an H, those must also match the metals that hold the electrons in our DFT code. If that leaves no O or no metal, the most changed one is added, which is that within 4 Å whose 1s level the defect moves most, up or down. In, Ga and Zn count as bonded to O within 2.65, 2.35 and 2.5 Å, and to H within 2.45, 2.2 and 2.25, and H to O within 1.3.", "film's_making": "The film is modelled by 8 cubic, periodic and stoichiometric cells of 154 atoms, with no surface and no hydrogen of their own. A learned potential cooled each from a melt, at 10 K/ps from 1,900 to 700 K, at no pressure. r²SCAN relaxed the cells to zero pressure, though a cube keeps a shear stress of about 1 GPa, and aged them: it put a vacancy (neutral, and +2) or a proton at each O, or a hydride beside each metal atom, relaxed, undid that and relaxed again, and kept any form that was over 0.04 eV lower with no O–O or metal–metal bond. A wider search can still find lower ones. A sputtered or ALD film isn't made so, and its structure may differ.", "known_errors": "An initial-state shift can have the wrong sign beside a defect: in our first 450 or so defects, r²SCAN's hole added 0.4 to 1.0 eV at a hydroxyl, and took 0.3 to 1.0 eV from a metal with trapped electrons, 0.2 ± 0.1 from a hydride's metal and 0.1 ± 0.2 from an O beside a vacancy. Beside a charged defect that was alone, with no free carriers, the shifts would be roughly 0.2 eV higher for each positive charge and lower for each negative one, which can be 100% of them, and that isn't added. The few drawn atoms leave the zero of the shifts with a hole unsure by about 0.04 eV, or 8% of a shift of 0.5 eV. In five defects' cells, a cutoff of 600 eV or four k-points moved r²SCAN's shifts by at most 0.01 eV, or 2% of their mean size. Between gases, such shifts were within about 5% of those of PySCF with all electrons, though each metal had only two or three gases. No larger cell was tried, and no second code has repeated a film.", "lab_check": "Against hydroxyls' measured O 1s shifts in eight crystalline hydroxides and oxyhydroxides, r²SCAN's were 14% (0.16 eV) off on average, mostly too small, which passes our bar of 25%. LAK's and HSE06's were 12% off. In amorphous InGaZnO₄, ZnGa₂O₄ and ZnAl₂O₄, seven separations of O 1s from a metal's line, less the same in that metal's own oxide, were 92% (0.23 eV) off in r²SCAN, which misses that bar, though the sources themselves scatter by 0.1 to 0.3 eV. The shifts of metal–metal bonds in GaSe and InSe had the right sign and were 33% too small, but are too few for a test. No shift at a vacancy or a hydride was checked.", "series": "XPS shifts: added H atoms in amorphous In–Ga–Zn oxide (In:Ga:Zn = 1:3:6)", "cell": {"name": "cell 2, site 127", "atoms_with_no_defect": "In7 Ga21 Zn42 O84", "side_Å": 12.38, "film's_density_g/cm³": 5.44}, "charge": "+1", "hydrogen_is": "a hydroxyl", "atoms_within_4_Å_of_the_defect_or_described_below,_by_their_numbers_in_this_cell,_xyz_in_Å": "H 154: 0.00 0.00 0.00; O 84: -0.32 0.91 0.08; O 85: 1.01 -0.31 -1.91; Zn 40: -2.07 0.44 1.24; Zn 69: 1.31 1.86 0.93; Zn 43: 0.58 -2.12 -1.27; O 143: 1.73 0.14 1.93; O 109: -1.28 -1.18 1.96; In 3: 0.50 1.69 -1.95; O 127: -1.25 -2.53 -0.68; Zn 65: 0.26 -0.82 2.99; Ga 13: 2.50 -1.41 1.25; Zn 38: -2.52 -1.20 -1.46; O 134: 1.78 -2.70 0.14; O 105: -3.29 0.19 -0.38; Ga 27: -1.67 -2.73 1.14; O 135: 0.27 3.39 -0.61; O 114: -1.67 2.49 1.88; O 102: -1.57 1.85 -2.74; Zn 37: -2.78 2.05 -1.24; O 94: 3.79 -0.56 0.02; O 78: -1.81 -1.08 -3.28; Ga 7: -1.15 3.75 0.60; Ga 21: 1.65 -0.87 -3.52", "atoms": [{"line": "O 1s of atom 84", "is": "a hydroxyl's O", "neighbours_(and_how_many_O_each_metal_has)": "Zn at 2.08 Å (5 O), Zn at 2.15 Å (5 O), In at 2.32 Å (6 O); H at 0.966 Å", "from_the_defect_Å": 0.97, "in_the_perfect_film": "Zn at 2.01 Å (4 O), Zn at 2.08 Å (5 O), Zn at 2.11 Å (4 O), In at 2.23 Å (6 O)", "moved_from_there_Å": 0.34, "initial-state_shift_in_r²SCAN_eV": 0.73, "of_which_the_change_from_the_perfect_film_eV": 1.04, "shift_with_the_hole_eV": {"r²SCAN": 1.2, "LAK": 1.36, "HSE06": 1.24}}, {"line": "Zn 2p of atom 43", "is": "the most changed metal within 4 Å", "neighbours": "O at 1.94, 1.96, 1.97 and 2.13 Å; nearest metal Ga at 2.79 Å", "from_the_defect_Å": 2.54, "in_the_perfect_film": "O at 1.91, 1.96, 2.01 and 2.11 Å; nearest metal Ga at 2.90 Å", "moved_from_there_Å": 1.06, "initial-state_shift_in_r²SCAN_eV": 0.24, "of_which_the_change_from_the_perfect_film_eV": 0.35, "shift_with_the_hole_eV": {"r²SCAN": 0.15, "LAK": 0.12, "HSE06": 0.18}}], "other_atoms_within_4_Å": {"columns": "the atom (and its neighbours), its distance from the defect in Å, its initial-state shift in r²SCAN, and the change in that from the perfect film, in eV", "rows": ["O 85 (InGaZn) 2.18 -0.23 0.22", "Zn 40 (5 O) 2.45 -0.05 0.03", "Zn 69 (5 O, was 4 O) 2.46 0.23 0.17", "O 143 (InGaZn2) 2.59 -0.05 0.14", "O 109 (GaZn2) 2.62 -0.09 0.10", "In 3 (6 O) 2.63 0.29 0.29", "O 127 (GaZn3) 2.90 0.43 0.18", "Zn 65 (4 O) 3.11 -0.03 0.01", "Ga 13 (5 O) 3.13 0.14 0.15", "Zn 38 (4 O) 3.15 0.28 0.03", "O 134 (GaZn2) 3.24 -0.10 0.21", "O 105 (GaZn3) 3.31 0.64 0.09", "Ga 27 (4 O) 3.40 -0.07 0.04", "O 135 (InGaZn2, was InGaZn) 3.45 0.18 0.19", "O 114 (Ga2Zn2) 3.54 0.50 -0.02", "O 102 (InGaZn2) 3.65 0.62 0.10", "Zn 37 (4 O) 3.67 0.25 0.03", "O 94 (In2GaZn) 3.84 -0.02 -0.01", "O 78 (GaZn3) 3.90 -0.08 -0.07", "Ga 7 (4 O) 3.97 0.07 0.08", "Ga 21 (4 O) 3.99 -0.09 0.28"]}, "initial-state_shifts_in_r²SCAN_of_the_cell's_83_O_other_than_a_hydroxyl's": {"mean_change_from_the_perfect_film_of_the_11_within_4_Å_eV": 0.1, "greatest_eV": {"here": 0.8, "at_the_same_sites_in_the_perfect_film": 0.78}, "number_over_+0.8_eV": {"here": 0, "at_the_same_sites_in_the_perfect_film": 0}}, "rough_addition_to_the_shifts_beside_the_defect_if_it_were_alone,_with_no_background_or_free_carriers,_as_a_point_charge_in_the_film's_calculated_static_permittivity_eV": 0.23, "mean_seconds_for_one_hole_on_16_vCPUs,_with_the_last_two_starting_from_r²SCAN's_orbitals": {"the start in PBEsol": 295, "r²SCAN": 370, "LAK": 478, "HSE06": 2692}, "run_times": ["r²SCAN ground state, with core levels and field gradients, in VASP, 2 runs (154 to 155 atoms): 357 to 508 s each on 16 vCPUs (Intel Xeon).", "single points with a core hole in r²SCAN, then LAK, then HSE06, in VASP, 2 runs (155 atoms): 2,170 to 5,503 s each on 16 vCPUs (Intel Xeon).", "LAK ground state, with core levels and field gradients, in VASP (155 atoms): 511 s on 16 vCPUs (AMD EPYC).", "HSE06 ground state, with core levels and field gradients, in VASP (155 atoms): 2,576 s on 16 vCPUs (AMD EPYC)."]}